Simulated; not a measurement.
{"formula": "SrCrZr2N4", "space_group": "Cmcm", "property": "altermagnetism and spin splitting", "method": {"name": "r²SCAN", "program": "dft", "known_error": "Its classing of a given order agreed with a second analysis for all 137 antiferromagnets in our tests, so it is as sure as the calculated order and structure."}, "notes": ["The remaining notes are on the crystal's structure and ground state.", "A non-collinear magnetic order, of which none was calculated, may be lower.", "r²SCAN can give a metal moments that are too large, or that the real one lacks, and can choose the wrong order."], "caution": "The crystal's structure or ground state is in some doubt; see the notes after the results.", "values": {"is_altermagnet": false, "largest_spin_moment_within_a_sphere_μB": 1.71}, "structure": {"cell": {"a": 3.285, "b": 11.35, "c": 11.265}, "sites": [["Sr", "4c", 0, 0.0954, 0.25], ["Cr", "4c", 0, 0.8274, 0.25], ["Zr", "8f", 0, 0.3692, 0.0428], ["N", "4a", 0, 0, 0], ["N", "4c", 0, 0.4142, 0.25], ["N", "8f", 0, 0.263, 0.6124]], "relaxed_in": "r²SCAN", "starting_structure": "a calculated one from the Alexandria database"}, "ground_state": {"method": "r²SCAN", "program": "dft", "energy_above_hull_meV_per_atom": 56, "magnetic_order": "antiferromagnetic"}, "notes_on_the_results": {"notes": ["In the calculated order, spins are parallel out to 3.29 Å, and opposed in all of the Cr–Cr pairs at 5.91 Å and in all at 6.12 Å. The real crystal's pattern can be another.", "It isn't an altermagnet, since a translation takes one spin's atoms to the other's, which makes the two spins' bands the same at every k-point. None of the orders that were searched is one.", "The remaining notes are on the crystal's structure and ground state.", "Without a U, r²SCAN may turn an insulating nitride with moments into a metal: in our tests HSE06 opened a gap of over 0.3 eV in 12 of 40 such metals."]}}